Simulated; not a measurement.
{"formula": "YScIn2Te4", "space_group": "P2/m", "property": "optical response and colour of a metal", "method": {"name": "r²SCAN+rVV10", "program": "dft", "known_error": "In our tests on 21 metals, its reflectance near 633 nm missed the measured one by 4 percentage points in the median, but by 19 to 28 in copper, TiN and AuAl₂, and in an earlier test by 38 in VN."}, "notes": ["The spectrum is that of independent particles, without local fields or spin–orbit coupling. The free electrons' damping isn't calculated, but taken as 0.1 eV. The transitions between bands are smeared by 0.1 eV, and their lifetimes, which would smooth peaks and dips, are left out.", "A reflectance is a flat surface's at normal incidence, and the colour is that of its mirror reflection in daylight. They and ε are means over polarisations. The film is free-standing and has that mean ε, and the sunlight is AM1.5G. The sphere is far smaller than the wavelength, and a value for a range is a mean over photon energy."], "caution": "Some of these results are doubtful; see the notes after them.", "values": {"unscreened_plasma_energy_of_free_electrons_eV": null, "polarisation_of_plasmon_and_onset": "none, as they are those of the mean ε", "lowest_plasmon_eV": null, "interband_onset_eV": 1.18, "reflectance_percent": {"450 nm": 47, "550 nm": 42, "633 nm": 39, "650 nm": 39}, "permittivity_at_633_nm": {"ε1": 18, "ε2": 5.2}, "interband_ε2": {"0.5 eV": 0.07, "0.75 eV": 0.16, "1 eV": 0.46, "1.25 eV": 1.3, "1.5 eV": 3.4, "2 eV": 5.6, "3 eV": 15, "5 eV": 9.0}, "colour_CIELAB": {"L*": 71, "a*": -1, "b*": -4, "C*": 4}, "sunlight_absorbed_by_an_opaque_piece_percent": 62, "daylight_through_a_10_nm_film_percent": 32, "width_of_hyperbolic_range_eV": 0.0, "absorption_of_a_small_sphere_in_water_um2_per_um3": {"400 to 700 nm": 6.3, "700 to 1350 nm": 0.84}, "mean_interband_ε2_from_800_to_2500_nm": 1.0}, "structure": {"cell": {"a": 7.435, "b": 4.287, "c": 8.314, "beta": 107.25}, "sites": [["Y", "1a", 0, 0, 0], ["Sc", "1e", 0.5, 0.5, 0], ["In", "1f", 0, 0.5, 0.5], ["In", "1g", 0.5, 0, 0.5], ["Te", "2m", 0.2725, 0, 0.786], ["Te", "2n", 0.2504, 0.5, 0.2202]], "relaxed_in": "r²SCAN+rVV10", "starting_structure": "a calculated one from the Alexandria database"}, "ground_state": {"method": "r²SCAN+rVV10", "program": "dft", "energy_above_hull_meV_per_atom": 27, "magnetic_order": "none"}, "notes_on_the_results": {"notes": ["In this method it is a semimetal, whose few free carriers depend on how the Fermi level is smeared. Their plasma energy comes out about 0.8 eV, which is too rough to count as a value, and the plasmon gets none either.", "Up to 8 eV, the mean ε₂ of the transitions between bands has local peaks of 18 at 2.8 eV, 19 at 3.6 eV and 3.2 at 7.3 eV. It first reaches 1 at 1.18 eV.", "At 633 nm, depending on the polarisation, the reflectance runs from 38 to 41%, a contrast of 2 points by the unrounded values.", "The absorption of a small sphere of it in water has no strong, clear peak between 0.5 and 5 eV, but rises to 54 μm² per μm³ by 5 eV. The sphere's plasmon needs ε₁ near −3.5 and a small ε₂.", "From 3.87 eV to 4.40 eV, ε₁ is negative for one polarisation and positive for another. But to count as hyperbolic it has to be larger in size than ε₂ in both, and no such range is 0.05 eV wide. Within that stretch it comes nearest at 4.00 eV, where ε is −2.9 + 22i perpendicular to the ab plane and 1.8 + 14i along a.", "The remaining notes are on the crystal's structure and ground state.", "The ground state's bands, in r²SCAN+rVV10, touch or overlap only slightly, and that functional can close a real gap."]}, "run_times": {"this_property": ["r²SCAN+rVV10 single point with independent-particle optics (8 atoms, 240 k-points, 120-point k-mesh for the optics, 136 bands, k·p interpolation between the k-points): 35 s on 16 vCPUs (AMD EPYC)."]}}